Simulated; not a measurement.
{"formula": "InAlTe3", "space_group": "Cc", "property": "point defect", "of": {"defect": "Si on Al's site"}, "method": {"name": "DD-RSH-CAM supercell at one k-point, with the atoms held where r²SCAN+rVV10 left them after a search in PBEsol, and corrected for its size", "program": "VASP 6.6.1, with our DFT code for the band gap and the permittivities, and pydefect 0.10.1 for the correction", "known_error": "Seventeen donors' levels were 0.19 eV from measured ones on average, but the six deeper than 0.1 eV were 0.4 off and the worst 1.7."}, "notes": ["Charges from +1 to −1 were calculated, in a supercell of 50 atoms whose images lie 11.8 Å apart. There, at one mean-value k-point, away from Γ, VASP relaxed eleven defect structures with PBEsol, and then, with r²SCAN+rVV10, the best at each charge that the defect held. A relaxation stops, often at its first step in the second functional, once it is predicted to gain under 4 meV more in the first or 8 meV in the second, and that gain is counted. One that runs out of steps may have up to 50 meV left. The size correction (after Kumagai and Oba) uses a static permittivity of 10.4 to 13.3 by axis.", "VASP then ran DD-RSH-CAM on four of the defect's structures and on the perfect cell, with the atoms held. Those are the states that were stable in r²SCAN or might become so, and the hybrid hasn't tested any other charge. The valence-band top is the perfect cell's highest level, moved by r²SCAN's step from its k-point to the true top, and the gap of 1.8 eV is DD-RSH-CAM's by our DFT code. These values leave out spin–orbit coupling, which narrows the ground state's gap by 0.14 eV. DD-RSH-CAM's share of exact exchange falls from 100% at short range to 12% at long range, which is the inverse of the crystal's electronic permittivity, and is half way between at 0.4 Å.", "Only the nearest neighbours are listed, so longer bonds may be left out.", "The remaining notes are on the crystal's structure and ground state.", "The gap in r²SCAN+rVV10 is typically 20 to 30% too narrow, by our tests.", "With spin–orbit coupling a gap in r²SCAN+rVV10 is usually too narrow, so it needn't be nearer the real one than the gap without."], "caution": "Some of these results are doubtful; see the notes after them.", "values": {"host_band_gap_eV": 1.83, "stable_charges": [1, 0, -1], "transition_levels": [{"charges": "+1/0", "above_valence_band_eV": 1.31, "below_conduction_band_eV": 0.52}, {"charges": "0/-1", "above_valence_band_eV": 1.35, "below_conduction_band_eV": 0.48}]}, "structure": {"cell": {"a": 7.405, "b": 13.027, "c": 7.349, "beta": 106.73}, "sites": [["In", "4a", 0, 0.2481, 0], ["Al", "4a", 0.0296, 0.4167, 0.5079], ["Te", "4a", 0.3629, 0.0712, 0.6335], ["Te", "4a", 0.3873, 0.4259, 0.6466], ["Te", "4a", 0.4001, 0.2603, 0.0996]], "relaxed_in": "r²SCAN+rVV10", "starting_structure": "a calculated one, made by putting other elements into a structure from the Materials Project or the Crystallography Open Database and relaxing it with the learned potential PET-OMat"}, "ground_state": {"method": "r²SCAN+rVV10", "program": "our DFT code", "energy_above_hull_meV_per_atom": 0, "magnetic_order": "none"}, "notes_on_the_results": {"notes": ["As the Fermi level rises through the gap, the defect's charge goes from +1 to 0, then −1. (+1/0) lies 1.31 eV above the valence-band top and 0.52 eV below the conduction-band bottom. (0/−1) lies 1.35 eV above the valence-band top and 0.48 eV below the conduction-band bottom.", "Counting from the valence-band top, the study from r²SCAN+rVV10's energies, in HSE06's gap of 1.6 eV, has (+1/0) at 1.16 eV; (0/−1) at 1.24 eV. That puts (+1/0) 0.44 eV and (0/−1) 0.36 eV below HSE06's conduction-band bottom.", "At a charge of +1, it has 4 Te at 2.47 to 2.60 Å, where Al had 4 Te at 2.55 to 2.68 Å. At a charge of 0, with one unpaired electron and 59% of the atoms' spin on two Te and one Si, it has 4 Te at 2.51 to 2.70 Å, where Al had 4 Te at 2.55 to 2.68 Å. At a charge of −1, it has 4 Te at 2.55 to 2.78 Å, where Al had 4 Te at 2.55 to 2.68 Å, and lies 0.3 Å off the site, and two Te have formed a bond of 3.19 Å.", "The charge 0 is stable by only 0.02 eV, which is within this method's error, so it may not be stable at all."]}, "run_times": {"this_property": ["Our DFT code, r²SCAN DFPT permittivity and Born charges with their ground state (10 atoms, 45 k-points, 5×5×5 k-mesh for the density and further k-points of its own for the field's response): 5.2 min on 4 vCPUs (Intel Xeon 6975P-C).", "Our DFT code, RPA@r²SCAN dielectric matrix at one q-point with its ground state (10 atoms, 3 k-points, 1,416 empty bands, 150 eV screening cutoff): 59 s on 16 vCPUs (AMD EPYC).", "Our DFT code, DD-RSH-CAM single point (10 atoms, 45 k-points): 2.6 min on 16 vCPUs (Intel Xeon).", "Our DFT code, DD-RSH-CAM's screened stand-in single point with band energies (10 atoms, 45 k-points, bands at 4 k-points): 4.0 min on 16 vCPUs (AMD EPYC).", "Our DFT code, r²SCAN single point, 2 runs (10 atoms): 8 s (3×3×3 k-mesh) and 29 s (5×5×5 k-mesh) on 4 vCPUs (Intel Xeon 6975P-C).", "Our DFT code, r²SCAN single point with band energies, 2 runs (10 atoms, 3×3×3 k-mesh): 10 s (bands at 26 k-points) and 93 s (bands at 79 k-points) on 4 vCPUs (AMD EPYC).", "Our DFT code, r²SCAN single point with band energies (10 atoms, 3×3×3 k-mesh, bands at 17 k-points): 6 s on 16 vCPUs (Intel Xeon).", "Our DFT code, HSE06 single point with band energies (10 atoms, 45 k-points, bands at 4 k-points): 2.6 min on 16 vCPUs (AMD EPYC).", "Our DFT code, r²SCAN single point with band energies (10 atoms, 4×4×4 k-mesh, bands at 4 k-points): 19 s on 4 vCPUs (AMD EPYC).", "Our DFT code, r²SCAN DFPT Γ-point phonons, permittivity and Born charges with their ground state (10 atoms, 45 k-points, 5×5×5 k-mesh for the density and further k-points of its own for the field's response): 2.6 min on 16 vCPUs (AMD EPYC).", "pydefect, finite-size charge corrections, 19 runs: 2 to 4 s each on 4 vCPUs (AMD EPYC), summing to 58 s.", "Its runs, timed or not, include those on the perfect crystal, and the semilocal search for the defect's structures."]}}